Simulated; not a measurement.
{"reaction": "[Lu(NH2)3]2 → 2 Lu(NH2)3", "what": "Splitting the dimer of triamidolutetium, in the gas", "ligands": {"NH2": "amido"}, "about": "Each species is calculated as one uncharged molecule in vacuum, in its lowest form found, whatever its form in a real solid, liquid or vapour. Molecules are chosen to fill series, and some have never been made.", "series": ["Splitting the dimer of M(NH2)3, in the gas", "Splitting the dimer of LuZ3, in the gas"], "method": {"program": "The DFT code, in Gaussian basis sets, with all electrons and scalar relativity (X2C).", "structures": "Shapes, conformers and spins were searched with the learned potential OrbMol-v2. The lowest few of each spin were then relaxed in PBE0-D3(BJ), which also gave the harmonic vibrations. That used x2c-TZVPPall on C and H, and the energies' basis on other atoms.", "energies": "Single points on those structures, each with a search for lower electronic states, in x2c-TZVPPall (quadruple zeta from K on) with added diffuse functions, and with no counterpoise correction. Open shells are unrestricted, and so is a singlet where that lowers it. Each species has the spin that is lowest in ωB97M-V, which is the main method. ωB97M(2) is a double hybrid.", "CCSD(T)": "On restricted Hartree–Fock orbitals, in x2c-TZVPPall, plus MP2's change on going to x2c-QZVPPall with added diffuse functions. Hf to Hg instead have cc-pwCVTZ-PP and cc-pwCVQZ-PP, with core potentials. The valence is correlated, with any shells just under it, and the rest is frozen. It isn't extrapolated to a complete basis.", "thermal_terms": "An ideal gas at 1 bar, of rigid rotors with PBE0-D3(BJ)'s unscaled harmonic vibrations. The entropy of modes under about 100 cm⁻¹ is damped by Grimme's formula. Only one conformer counts, so entropies and free energies of floppy molecules are rough. All the methods share these terms, and the spin–orbit shift.", "charges_and_bond_orders": "Intrinsic charges and spin populations come from the DFT code's own form of intrinsic atomic orbitals, and bond orders are Wiberg–Mayer indices in similar orbitals.", "spin_orbit_coupling": "Its shift is that of self-consistent two-component PBE0, in a triple-zeta basis with spin–orbit core potentials on heavy atoms. A light degenerate radical has its first-order lowering instead, and a free F, Cl or Br atom has its hydride's shift plus that lowering (an atom's from the DFT code's built-in PBE atom)."}, "check_against_measurements": "This reaction counts as unchecked, as the check had too few cases like it. On 20 measured enthalpies of splitting dimers (halides of Li, Na, K, Al, Ga, In, Sn and Fe, and Al2Me6), ωB97M-V is off by a mean of 5 kJ/mol (3.1%), and passes the marks that were set beforehand.", "check_of_the_search": "Of 139 random reactions that were searched again, with 2.5 times the effort and other random starts, 0 of 263 species and 2 of 32 saddles came out over 4 kJ/mol lower. The largest fall in a barrier was 41 kJ/mol (13%). The reaction enthalpies moved by a mean of 0.1 kJ/mol (0.04%). That leaves out 1 whose repeat hadn't ended.", "products_less_reactants": {"enthalpy_at_298_K_kJ_per_mol": {"ωB97M-V": 285.2, "PBE0-D3(BJ)": 272.0, "r²SCAN-D4": 278.7, "ωB97M(2)": 297.1, "CCSD(T)": 296.3}, "agreement": "The 5 values agree on its sign. They span 25 kJ/mol, or 9% of ωB97M-V's.", "its_parts_kJ_per_mol": {"ωB97M-V electronic energy": 299.0, "spin–orbit shift": -1.1, "PBE0-D3(BJ) zero-point energy": -17.7, "heating to 298 K": 5.0}, "PBE0-D3(BJ)_entropy_at_298_K_J_per_mol_K": 210, "ωB97M-V_Gibbs_energy_at_1_bar_kJ_per_mol": {"298 K": 223, "500 K": 179, "700 K": 136}, "D3(BJ)_dispersion's_part_of_PBE0's_value_kJ_per_mol": 22.9}, "ceilings_on_the_rate": {"method": "A rough ceiling, as no path was searched: the equilibrium constant, times the rate at which the two products would rejoin if every collision of hard spheres 5 Å across did so, and at most kT/h. A barrier to rejoining, a change of spin or the need to line up makes the real rate lower, perhaps by powers of ten. It's the forward rate alone, in the high-pressure limit, so a small molecule at a reactor's pressure can be far slower, and a surface far faster. The rates aren't checked against measurements, and an error of 10 kJ/mol changes one 8-fold at 300 °C. The methods share their entropies, whose error can be tenfold too, and isn't in the spread.", "200 °C": {"log10_of_the_rate_per_s": {"ωB97M-V": -11.2, "PBE0-D3(BJ)": -9.7, "r²SCAN-D4": -10.4, "ωB97M(2)": -12.5, "CCSD(T)": -12.4}, "spread_across_methods_in_powers_of_ten": 2.8, "in_ωB97M-V": {"set_by": "the products' parting", "ΔH_kJ_per_mol": 285, "log10_of_the_prefactor_of_exp(−ΔH/RT)_per_s": 20.3}}, "300 °C": {"log10_of_the_rate_per_s": {"ωB97M-V": -5.7, "PBE0-D3(BJ)": -4.5, "r²SCAN-D4": -5.1, "ωB97M(2)": -6.8, "CCSD(T)": -6.7}, "spread_across_methods_in_powers_of_ten": 2.3, "in_ωB97M-V": {"set_by": "the products' parting", "ΔH_kJ_per_mol": 284, "log10_of_the_prefactor_of_exp(−ΔH/RT)_per_s": 20.2}}, "400 °C": {"log10_of_the_rate_per_s": {"ωB97M-V": -1.8, "PBE0-D3(BJ)": -0.8, "r²SCAN-D4": -1.3, "ωB97M(2)": -2.8, "CCSD(T)": -2.7}, "spread_across_methods_in_powers_of_ten": 2.0, "in_ωB97M-V": {"set_by": "the products' parting", "ΔH_kJ_per_mol": 283, "log10_of_the_prefactor_of_exp(−ΔH/RT)_per_s": 20.1}}}, "species": [{"species": "[Lu(NH2)3]2", "name": "triamidolutetium dimer", "formula": "H12Lu2N6", "spin": "singlet", "starts_relaxed": {"by the learned potential": 88, "by DFT, until clearly higher": 4}, "in_PBE0-D3(BJ)": {"bonds_to_the_centre": [{"ligand": "NH2", "count": 4, "binds": "bridging", "distances_Å": {"Lu–N": [2.324, 2.366]}, "sum_of_those_bonds'_orders": 0.99, "ligand's_intrinsic_charge_e": -0.41}, {"ligand": "NH2", "count": 2, "distances_Å": {"Lu–N": 2.127}, "bond_order": 0.94, "relaxed_force_constant_N_per_m": 238, "ligand's_intrinsic_charge_e": -0.43}], "angles_degrees": {"N–Lu–N": [69, 105, 108, 126, 127, 128]}, "distance_between_the_centres_Å": 2.817, "bond_order_between_the_centres": 0.11, "centre's_charge_e": {"intrinsic": 1.25, "Bader": 2.12}, "dipole_moment_D": 0.03, "highest_filled_level_eV": -6.18, "orbital_gap_eV": 5.26, "zero_point_energy_kJ_per_mol": 396.8, "entropy_at_298_K_J_per_mol_K": 507, "strongest_harmonic_infrared_bands_[cm⁻¹,km/mol]": [[433, 270], [455, 217], [522, 232], [656, 518], [1571, 161]], "atoms_Å": "Lu 0.000 0.000 0.000; N 0.680 1.948 -1.069; H 0.110 2.783 -1.000; H 1.638 2.265 -0.971; N -0.506 -1.564 -1.644; H 0.063 -2.398 -1.737; H -1.463 -1.875 -1.762; N 1.867 -0.404 -1.395; H 2.190 -1.359 -1.498; H 2.703 0.151 -1.249; Lu 0.184 0.395 -2.783; N -1.683 0.806 -1.458; H -2.010 1.757 -1.335; H -2.519 0.246 -1.582; N 0.343 0.696 -4.883; H 1.160 0.534 -5.458; H -0.373 1.032 -5.514; N -0.118 -0.285 2.104; H -0.376 -1.129 2.600; H 0.079 0.403 2.821"}}, {"species": "Lu(NH2)3", "name": "triamidolutetium", "formula": "H6LuN3", "spin": "singlet", "starts_relaxed": {"by the learned potential": 32, "by DFT, until clearly higher": 1}, "in_PBE0-D3(BJ)": {"bonds_to_the_centre": [{"ligand": "NH2", "count": 3, "distances_Å": {"Lu–N": 2.108}, "bond_order": 0.98, "relaxed_force_constant_N_per_m": 249, "ligand's_intrinsic_charge_e": -0.44}], "angles_degrees": {"N–Lu–N": [120]}, "centre's_charge_e": {"intrinsic": 1.33, "Bader": 2.12}, "dipole_moment_D": 0.0, "highest_filled_level_eV": -6.48, "orbital_gap_eV": 5.21, "zero_point_energy_kJ_per_mol": 189.6, "entropy_at_298_K_J_per_mol_K": 358, "strongest_harmonic_infrared_bands_[cm⁻¹,km/mol]": [[496, 421], [556, 386], [1552, 102], [3545, 16], [3627, 16]], "atoms_Å": "Lu 0.000 0.000 0.000; N 1.541 0.524 -1.340; H 2.539 0.444 -1.186; H 1.434 0.907 -2.270; N 0.475 -0.786 1.898; H 1.400 -0.955 2.273; H -0.174 -1.072 2.621; N -2.016 0.262 -0.558; H -2.835 0.048 -0.003; H -2.364 0.628 -1.436"}}], "notes_on_the_results": {"remarks": ["The dimer is bridged by 4 NH2."]}, "run_times": ["search over shapes, conformers and spins, with the learned potential OrbMol-v2, 2 runs (10 to 20 atoms): 70 to 466 s each on 4 vCPUs (AMD EPYC).", "PBE0-D3(BJ) relaxations and vibrations, in the DFT code (20 atoms): 708 s on 16 vCPUs (AMD EPYC).", "single points in four functionals, with PBE0's charges and bond orders, in the DFT code (20 atoms): 148 s on 16 vCPUs (AMD EPYC).", "PBE0-D3(BJ) relaxations and vibrations, in the DFT code (10 atoms): 150 s on 4 vCPUs (AMD EPYC).", "single points in four functionals, with PBE0's charges and bond orders, in the DFT code (10 atoms): 70 s on 4 vCPUs (AMD EPYC).", "PBE0 single points without and with spin–orbit coupling, in the DFT code (20 atoms): 59 s on 8 vCPUs (AMD EPYC).", "CCSD(T) in a triple-zeta basis, and MP2 in a quadruple-zeta one, in the DFT code (20 atoms): 39 s on one H200.", "PBE0 single points without and with spin–orbit coupling, in the DFT code (10 atoms): 13 s on 4 vCPUs (AMD EPYC).", "CCSD(T) in a triple-zeta basis, and MP2 in a quadruple-zeta one, in the DFT code (10 atoms): 54 s on 16 vCPUs (AMD EPYC)."]}